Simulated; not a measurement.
{"formula": "Ba2Ag5Al4Ge", "space_group": "Amm2", "property": "orbital make-up of the electronic states", "method": {"name": "r²SCAN, with Löwdin's projections of the states", "program": "our DFT code", "known_error": "In our tests on 61 crystals, our DFT code and VASP agreed within 0.05 eV on a centre and 1 point on a share nine times in ten, but another choice of orbitals often changes a share by 10 to 60% of itself, and typically moves a centre by 0.1 eV, or by 0.3 for an early metal's d and 0.7 for a metal's p."}, "notes": ["Our DFT code projects the states on free atoms' orbitals, made orthogonal by Löwdin's method, and our own script averages over energy, so counts and shares are approximate.", "A shell's centre is the mean energy of the middle 80% of its filled states, over all its element's atoms, and its marks are the means around their 10% and 90% points. Its count includes its share of the bonds, so a formally empty shell has one too.", "Energies are from the Fermi level, and states are counted down to −12 eV, or −17 for Ba 5p, Al 3p, Ge 4s and Ge 4p. A shell may have gaps between its marks, so its centre is a mean and needn't be a level. Weight in a distant band can pull a mark far out, and the centre too.", "Densities of states are of both spins, and are converged to about 5%, except beside narrow peaks and in dips. Those at the Fermi level are averaged over about 0.1 eV, so beside a steep edge they take in its tail.", "The rest of the states lies in shells that aren't named, such as most elements' outer s, or in no orbital, as between the atoms. Most metals' empty p shells aren't projected on, so their neighbours' counts and shares take in part of that weight.", "The empty d shell of Ba is projected on for the shares, and not for the counts.", "The d shell of Ba is wide enough to take in part of the neighbours' states, so its weight at the Fermi level can be too high.", "These states are calculated without spin–orbit coupling, which would split Ba 5p."], "values": {"filled_shells": {"Ba 5p": {"electrons_per_atom": 6.0, "centre_eV": -14.04, "lower_mark_eV": -14.2, "upper_mark_eV": -13.6}, "Ag 4d": {"electrons_per_atom": 9.8, "centre_eV": -5.45, "lower_mark_eV": -6.3, "upper_mark_eV": -4.5}, "Al 3p": {"electrons_per_atom": 2.7, "centre_eV": -3.21, "lower_mark_eV": -7.6, "upper_mark_eV": -0.6}, "Ge 4s": {"electrons_per_atom": 1.5, "centre_eV": -8.43, "lower_mark_eV": -10.2, "upper_mark_eV": -2.6}, "Ge 4p": {"electrons_per_atom": 3.3, "centre_eV": -3.02, "lower_mark_eV": -7.1, "upper_mark_eV": -0.8}}, "states_at_the_fermi_level_per_eV_per_atom": 0.29, "mean_states_per_eV_per_atom_in_ranges_from_the_fermi_level": {"−1.5 to 0 eV": 0.38, "−0.3 to 0 eV": 0.31, "0 to 0.3 eV": 0.22, "0 to 1.5 eV": 0.34}, "shares_at_the_fermi_level_percent": {"Al 3p": 32, "Ba 5d": 29, "Ge 4p": 7, "Ag 4d": 5, "Ge 4s": 2, "the rest": 25}, "states_at_the_fermi_level_per_eV_per_atom_of_its_element": {"Ba 5d": 0.52, "Ag 4d": 0.037, "Al 3p": 0.28, "Ge 4s": 0.056, "Ge 4p": 0.25}}, "structure": {"cell": {"a": 5.51, "b": 11.083, "c": 8.73}, "sites": [["Ba", "2a", 0, 0, 0], ["Ba", "2b", 0.5, 0, 0.3609], ["Ag", "2a", 0, 0, 0.6039], ["Ag", "4d", 0, 0.2003, 0.4003], ["Ag", "4e", 0.5, 0.1995, 0.9491], ["Al", "8f", 0.2486, 0.2041, 0.6732], ["Ge", "2b", 0.5, 0, 0.7595]], "relaxed_in": "r²SCAN", "starting_structure": "a calculated one, made by putting other elements into a structure from the Materials Project or the Crystallography Open Database and relaxing it with the learned potential PET-OMat"}, "ground_state": {"method": "r²SCAN", "program": "our DFT code", "energy_above_hull_meV_per_atom": 13, "magnetic_order": "none"}, "notes_on_the_results": {"notes": ["Within 1.5 eV of the Fermi level the density of states, per eV and atom and averaged over about 0.1 eV, is highest (0.53) at −0.85 eV. It stays above half of that from −1.48 to −0.58 eV. Within 1.5 eV of the Fermi level it is lowest (0.19) at +0.20 eV."]}, "run_times": {"this_property": ["Our DFT code, r²SCAN single point with density of states, 2 runs (12 atoms, 175 k-points, 1,200-point k-mesh for the density of states): 56 s each on 16 vCPUs (AMD EPYC).", "Of these, the runs added for the analysis of the shells (methods run: r²SCAN) used 15 vCPU-minutes.", "Of these, the runs added for the analysis of the Fermi level (methods run: r²SCAN) used 15 vCPU-minutes.", "A calculation may also rest on runs that weren't added for it."]}}